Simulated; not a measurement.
{"material": "amorphous Mg₀.₈B₀.₂O₀.₈N₀.₂ on Ge", "family": "amorphous insulators on silicon, germanium and other cubic channels", "design": {"channel": "Ge", "host": "Mg", "guest": "B", "share": 0.2, "nitrogen": 0.2}, "what": "one periodic stack of amorphous Mg₀.₈B₀.₂O₀.₈N₀.₂ and Ge(001), with two interfaces", "formula": "Mg68B17Ge88N21O78", "method": "A stack is periodic, with two abrupt interfaces on Ge(001), and has no native oxide, interlayer, hydrogen or fixed charge. The insulator has just enough extra anions to take the electrons of the faces' cut bonds. The insulator was melted and quenched between the faces by the learned potential PET-MAD, with every mass set to 25 u, under restraints that keep the channel whole, its back bonds free of anions, the anions apart and the film unpolarised. Then r²SCAN relaxed it for up to about eight steps at one k-point, with the channel's inner planes held, and lined up the two sides by the potentials at their atoms. The insulator's edges are medians over 6 cells of the glass alone, which PET-MAD quenched and r²SCAN relaxed. They are from PBE0 with 1/ε∞ of exact exchange, in one snapshot of PET-MAD's zero-point and 300 K vibrations. The channel's edges are HSE06's at r²SCAN's lattice, with the valence edge raised as spin–orbit coupling raises r²SCAN's. The code is our DFT code, but for the channel's lattice and spin–orbit shift and the glass's ε∞, which are VASP's.", "check_against_measurements": {"summary": "This method failed its check, against internal photoemission from one group on 12 channels and photoemission from seven groups on silicon. Between channels, a change in the insulator's conduction edge over the channel's valence edge was 0.68 eV off (root mean square), where 0.5 was allowed and predicting no change gives 0.70. A change of insulator was 0.69 eV off for electrons, against 0.64, and 0.87 for holes, against 0.92. Without silica, both were about twice as far off as predicting no change. Against internal photoemission, the conduction edges of insulators other than silica lay 0.5 eV too low on silicon, on average, and 0.5 eV too high on germanium. Barriers for holes were 0.7 eV too high on average, and Al₂O₃'s and HfO₂'s on silicon 0.9 to 2.3 eV too high. Nine of the alloy channels weren't compared, SiGe among them. The channel's gap, which the barrier for electrons subtracts, is unchecked, as are the density, the permittivity and the bonds.", "properties": {}}, "caveats": ["The potential feels no long-range field, and it sets where the ions near the interface end up, and so the interface's dipole. Melting eight pairs again in r²SCAN moved their mean barriers by up to 0.7 eV, and the standard errors leave that out.", "A stack has a gap if r²SCAN gives it over 0.3 eV at its one k-point. The others are averaged in, and the mean is unsound if they are the majority.", "By our own rule, a cell is partly crystallised if its cations' strongest Bragg peak is over half a perfect crystal's. Glassy ones have 0.15 to 0.4 of it, and some lie between.", "The hybrid's gaps of these glasses can miss those of real films by about 2 eV either way. Silica's is 9.9 eV against a measured 8.9 (Afanas'ev and Stesmans, 2000)."], "this_stack": {"electron_barrier_ev": null, "hole_barrier_ev": null, "r2scan_gap_at_one_k_point_ev": 0.059}, "mean_of_all_stacks": {"electron_barrier_ev": null, "hole_barrier_ev": null, "percent_with_a_gap": 40.0}, "partly_crystallised": false, "strongest_bragg_peak_of_the_cations": 0.199, "mean_atom_of_the_channel_faces": {"bonds_to_insulator_anions": 1.812, "bonds_to_insulator_cations": 0.125, "bonds_along_the_face": 0.125, "share_with_under_four_bonds": 0.062}, "largest_force_left_ev_angstrom": 0.112, "quench_ps": 15.0, "structure_from_learned_potential": {"lattice_angstrom": [[11.361, 0.0, 0.0], [0.0, 11.361, 0.0], [0.0, 0.0, 32.46]], "sites_fractional": [["Ge", 0.9682, 0.9401, 0.4411], ["Ge", 0.2532, 0.2634, 0.4451], ["Ge", 0.043, 0.5247, 0.4404], ["Ge", 0.239, 0.7309, 0.4462], ["Ge", 0.5191, 0.9971, 0.4402], ["Ge", 0.7349, 0.2152, 0.432], ["Ge", 0.5354, 0.5603, 0.4486], ["Ge", 0.7513, 0.7515, 0.4254], ["Ge", 0.1341, 0.3765, 0.3958], ["Ge", 0.3752, 0.1256, 0.4015], ["Ge", 0.1272, 0.8594, 0.3971], ["Ge", 0.3832, 0.6327, 0.398], ["Ge", 0.6198, 0.3847, 0.4017], ["Ge", 0.8849, 0.1064, 0.3944], ["Ge", 0.6238, 0.8812, 0.3875], ["Ge", 0.8903, 0.618, 0.3926], ["Ge", 0.003, 0.249, 0.3524], ["Ge", 0.2488, 0.0003, 0.3545], ["Ge", 0.0028, 0.7491, 0.3491], ["Ge", 0.258, 0.5043, 0.3521], ["Ge", 0.4988, 0.2536, 0.3543], ["Ge", 0.7539, 0.0025, 0.3476], ["Ge", 0.4974, 0.7503, 0.3493], ["Ge", 0.7508, 0.4954, 0.3525], ["Ge", 0.125, 0.125, 0.3062], ["Ge", 0.375, 0.375, 0.3062], ["Ge", 0.125, 0.625, 0.3062], ["Ge", 0.375, 0.875, 0.3062], ["Ge", 0.625, 0.125, 0.3062], ["Ge", 0.875, 0.375, 0.3062], ["Ge", 0.625, 0.625, 0.3062], ["Ge", 0.875, 0.875, 0.3062], ["Ge", 0.0, 0.0, 0.2625], ["Ge", 0.25, 0.25, 0.2625], ["Ge", 0.0, 0.5, 0.2625], ["Ge", 0.25, 0.75, 0.2625], ["Ge", 0.5, 0.0, 0.2625], ["Ge", 0.75, 0.25, 0.2625], ["Ge", 0.5, 0.5, 0.2625], ["Ge", 0.75, 0.75, 0.2625], ["Ge", 0.125, 0.375, 0.2187], ["Ge", 0.375, 0.125, 0.2187], ["Ge", 0.125, 0.875, 0.2187], ["Ge", 0.375, 0.625, 0.2187], ["Ge", 0.625, 0.375, 0.2187], ["Ge", 0.875, 0.125, 0.2187], ["Ge", 0.625, 0.875, 0.2187], ["Ge", 0.875, 0.625, 0.2187], ["Ge", 0.0, 0.25, 0.175], ["Ge", 0.25, 0.0, 0.175], ["Ge", 0.0, 0.75, 0.175], ["Ge", 0.25, 0.5, 0.175], ["Ge", 0.5, 0.25, 0.175], ["Ge", 0.75, 0.0, 0.175], ["Ge", 0.5, 0.75, 0.175], ["Ge", 0.75, 0.5, 0.175], ["Ge", 0.125, 0.125, 0.1312], ["Ge", 0.375, 0.375, 0.1312], ["Ge", 0.125, 0.625, 0.1312], ["Ge", 0.375, 0.875, 0.1312], ["Ge", 0.625, 0.125, 0.1312], ["Ge", 0.875, 0.375, 0.1312], ["Ge", 0.625, 0.625, 0.1312], ["Ge", 0.875, 0.875, 0.1312], ["Ge", 0.9956, 0.0027, 0.0871], ["Ge", 0.2527, 0.2539, 0.0874], ["Ge", 0.0034, 0.4939, 0.0872], ["Ge", 0.2475, 0.7525, 0.0903], ["Ge", 0.5059, 0.9957, 0.0887], ["Ge", 0.7521, 0.2577, 0.0848], ["Ge", 0.4995, 0.5018, 0.0846], ["Ge", 0.7521, 0.7502, 0.0853], ["Ge", 0.125, 0.3684, 0.0421], ["Ge", 0.3917, 0.1333, 0.048], ["Ge", 0.1291, 0.8796, 0.0475], ["Ge", 0.3671, 0.6357, 0.0453], ["Ge", 0.6286, 0.3832, 0.0371], ["Ge", 0.8892, 0.1386, 0.041], ["Ge", 0.6226, 0.8739, 0.0405], ["Ge", 0.8889, 0.6281, 0.0446], ["Ge", 0.0533, 0.2141, 0.9895], ["Ge", 0.2565, 0.012, 0.0091], ["Ge", 0.0419, 0.7293, 0.0022], ["Ge", 0.2359, 0.5134, 0.0016], ["Ge", 0.5578, 0.1966, 0.0006], ["Ge", 0.7262, 0.0409, 0.0057], ["Ge", 0.4442, 0.8002, 0.0003], ["Ge", 0.7666, 0.5164, 0.9964], ["N", 0.1747, 0.1138, 0.9773], ["Mg", 0.4187, 0.0418, 0.9347], ["B", 0.1373, 0.4576, 0.8031], ["Mg", 0.1014, 0.0571, 0.6608], ["Mg", 0.1282, 0.0978, 0.9132], ["O", 0.7779, 0.2962, 0.6912], ["N", 0.6568, 0.6687, 0.4607], ["O", 0.635, 0.9545, 0.5859], ["Mg", 0.8542, 0.1769, 0.9124], ["B", 0.226, 0.5528, 0.6995], ["Mg", 0.4782, 0.9786, 0.5611], ["O", 0.9046, 0.9679, 0.7932], ["N", 0.7104, 0.3896, 0.7541], ["O", 0.0945, 0.1576, 0.8539], ["Mg", 0.9478, 0.718, 0.6916], ["N", 0.2968, 0.7923, 0.6513], ["O", 0.971, 0.2773, 0.5471], ["N", 0.2759, 0.0229, 0.6445], ["Mg", 0.4121, 0.7464, 0.8544], ["Mg", 0.7955, 0.0279, 0.5946], ["Mg", 0.8163, 0.2385, 0.7521], ["O", 0.1939, 0.5493, 0.6587], ["O", 0.9782, 0.7002, 0.6283], ["O", 0.2858, 0.9512, 0.7353], ["Mg", 0.1661, 0.6181, 0.9143], ["N", 0.7372, 0.4671, 0.5329], ["Mg", 0.7198, 0.6813, 0.8219], ["N", 0.4777, 0.555, 0.5004], ["Mg", 0.0255, 0.2741, 0.8134], ["Mg", 0.2586, 0.1192, 0.7414], ["O", 0.3201, 0.9751, 0.531], ["Mg", 0.6964, 0.1307, 0.5126], ["O", 0.3523, 0.5888, 0.5822], ["Mg", 0.6235, 0.7192, 0.9268], ["O", 0.3581, 0.0688, 0.8223], ["O", 0.3278, 0.6194, 0.8845], ["B", 0.5115, 0.4899, 0.6897], ["Mg", 0.3379, 0.3887, 0.7617], ["Mg", 0.8123, 0.703, 0.5915], ["N", 0.5915, 0.3889, 0.6841], ["O", 0.0741, 0.9369, 0.913], ["Mg", 0.9216, 0.2722, 0.6065], ["Mg", 0.1255, 0.3575, 0.5437], ["O", 0.54, 0.0061, 0.756], ["Mg", 0.7827, 0.0755, 0.8215], ["O", 0.7398, 0.2896, 0.8909], ["O", 0.0157, 0.3726, 0.6453], ["O", 0.501, 0.8025, 0.5662], ["N", 0.2863, 0.7944, 0.4959], ["Mg", 0.3028, 0.9093, 0.7954], ["O", 0.4791, 0.7212, 0.9552], ["O", 0.8638, 0.224, 0.8101], ["B", 0.7782, 0.4809, 0.5711], ["O", 0.7971, 0.9911, 0.6552], ["Mg", 0.1528, 0.9026, 0.5329], ["Mg", 0.2891, 0.4726, 0.8525], ["B", 0.2873, 0.9068, 0.6437], ["B", 0.0326, 0.8269, 0.9204], ["O", 0.0186, 0.9605, 0.4924], ["O", 0.9178, 0.5585, 0.7154], ["O", 0.1416, 0.1897, 0.6996], ["Mg", 0.8588, 0.8662, 0.5256], ["N", 0.1365, 0.6226, 0.9775], ["O", 0.677, 0.4944, 0.8342], ["Mg", 0.4914, 0.1383, 0.7918], ["N", 0.4842, 0.5661, 0.6567], ["Mg", 0.2178, 0.6654, 0.6106], ["O", 0.6508, 0.649, 0.7672], ["Mg", 0.9654, 0.1149, 0.5214], ["O", 0.8442, 0.8471, 0.459], ["Mg", 0.175, 0.355, 0.6695], ["O", 0.0178, 0.4486, 0.8035], ["O", 0.9012, 0.6636, 0.802], ["O", 0.5148, 0.3508, 0.5867], ["O", 0.7313, 0.6291, 0.9599], ["Mg", 0.4688, 0.2572, 0.6952], ["B", 0.3712, 0.009, 0.8641], ["O", 0.6996, 0.781, 0.5429], ["Mg", 0.5304, 0.537, 0.858], ["Mg", 0.3399, 0.6208, 0.7754], ["O", 0.7916, 0.026, 0.9543], ["Mg", 0.3293, 0.1765, 0.6226], ["O", 0.9034, 0.6902, 0.5352], ["N", 0.0207, 0.2538, 0.9356], ["N", 0.5592, 0.0995, 0.6886], ["Mg", 0.9194, 0.3995, 0.6931], ["O", 0.58, 0.715, 0.8672], ["Mg", 0.9928, 0.8169, 0.7894], ["Mg", 0.5768, 0.4941, 0.777], ["Mg", 0.6765, 0.3628, 0.6277], ["Mg", 0.9544, 0.4243, 0.9218], ["O", 0.1164, 0.0698, 0.5515], ["O", 0.1958, 0.2301, 0.5863], ["O", 0.1118, 0.519, 0.5677], ["O", 0.4978, 0.008, 0.88], ["N", 0.3088, 0.4429, 0.9594], ["Mg", 0.7278, 0.3267, 0.8275], ["B", 0.8763, 0.9278, 0.6784], ["Mg", 0.0308, 0.594, 0.7614], ["O", 0.4338, 0.1529, 0.5748], ["Mg", 0.6611, 0.8611, 0.6647], ["O", 0.1125, 0.7925, 0.5802], ["O", 0.0561, 0.7508, 0.7371], ["N", 0.15, 0.6147, 0.4699], ["Mg", 0.4358, 0.9672, 0.7033], ["Mg", 0.2627, 0.1996, 0.8487], ["O", 0.328, 0.889, 0.8611], ["O", 0.82, 0.0372, 0.5355], ["O", 0.826, 0.4113, 0.9633], ["O", 0.4587, 0.4984, 0.7301], ["Mg", 0.7794, 0.9184, 0.758], ["Mg", 0.7179, 0.4537, 0.907], ["N", 0.044, 0.7339, 0.8912], ["O", 0.8075, 0.2331, 0.4802], ["O", 0.5418, 0.4778, 0.9142], ["O", 0.1342, 0.8951, 0.8103], ["O", 0.8172, 0.8395, 0.702], ["Mg", 0.4358, 0.343, 0.9283], ["N", 0.3689, 0.9291, 0.9805], ["O", 0.4056, 0.7671, 0.7929], ["Mg", 0.8683, 0.3634, 0.5098], ["B", 0.5088, 0.2449, 0.5646], ["B", 0.6087, 0.0659, 0.7272], ["Mg", 0.2787, 0.1436, 0.536], ["Mg", 0.1594, 0.8582, 0.8667], ["B", 0.1081, 0.1429, 0.5848], ["O", 0.4216, 0.4957, 0.8105], ["O", 0.7599, 0.2078, 0.6125], ["O", 0.6354, 0.1016, 0.4554], ["Mg", 0.5506, 0.7545, 0.5074], ["Mg", 0.6196, 0.1562, 0.8833], ["O", 0.8613, 0.5479, 0.8929], ["O", 0.9696, 0.8028, 0.9587], ["O", 0.208, 0.452, 0.7227], ["Mg", 0.4902, 0.6743, 0.6069], ["O", 0.7422, 0.8424, 0.9162], ["B", 0.6266, 0.8291, 0.5777], ["Mg", 0.7225, 0.1441, 0.6678], ["O", 0.685, 0.8605, 0.805], ["O", 0.7297, 0.0817, 0.7375], ["Mg", 0.1966, 0.8143, 0.7118], ["B", 0.7666, 0.963, 0.9169], ["O", 0.6245, 0.1835, 0.8236], ["Mg", 0.7657, 0.6294, 0.5087], ["B", 0.0039, 0.792, 0.5988], ["Mg", 0.1874, 0.3539, 0.9213], ["O", 0.2735, 0.6515, 0.7195], ["O", 0.2086, 0.3604, 0.8079], ["N", 0.7607, 0.0345, 0.8819], ["Mg", 0.3204, 0.6093, 0.5231], ["N", 0.8146, 0.4944, 0.6095], ["O", 0.2992, 0.0767, 0.8938], ["Mg", 0.6348, 0.8988, 0.8607], ["O", 0.9723, 0.474, 0.4857], ["O", 0.9111, 0.8641, 0.5893], ["O", 0.6572, 0.7581, 0.6155], ["Mg", 0.9827, 0.5848, 0.8522], ["O", 0.5724, 0.2408, 0.5293], ["N", 0.2336, 0.275, 0.4976], ["Mg", 0.0047, 0.5217, 0.616], ["O", 0.9784, 0.2844, 0.7338], ["O", 0.3218, 0.3258, 0.8835], ["O", 0.5117, 0.1919, 0.9459], ["O", 0.9942, 0.9353, 0.6796], ["Mg", 0.3933, 0.4521, 0.6206], ["N", 0.4819, 0.9173, 0.4867], ["O", 0.3897, 0.2291, 0.7506], ["B", 0.6869, 0.3635, 0.7121], ["Mg", 0.4118, 0.5758, 0.9358], ["Mg", 0.5595, 0.7997, 0.7653], ["Mg", 0.8664, 0.6954, 0.924], ["Mg", 0.0488, 0.0422, 0.811], ["Mg", 0.7919, 0.5572, 0.7564], ["Mg", 0.5657, 0.4219, 0.529], ["B", 0.3626, 0.8956, 0.5011], ["O", 0.1067, 0.1573, 0.7695], ["Mg", 0.04, 0.6034, 0.5223], ["O", 0.1029, 0.4745, 0.8891], ["O", 0.5314, 0.8218, 0.7029], ["O", 0.0236, 0.1286, 0.6141], ["O", 0.3416, 0.3138, 0.6559], ["B", 0.07, 0.2112, 0.7335], ["O", 0.1832, 0.5696, 0.8009], ["Mg", 0.4182, 0.6996, 0.6881]]}, "structure_after_r2scan": {"lattice_angstrom": [[11.361, 0.0, 0.0], [0.0, 11.361, 0.0], [0.0, 0.0, 32.46]], "sites_fractional": [["Ge", 0.9619, 0.9398, 0.44], ["Ge", 0.2404, 0.2633, 0.4437], ["Ge", 0.0168, 0.5283, 0.4366], ["Ge", 0.2239, 0.7212, 0.4474], ["Ge", 0.509, 0.9934, 0.4366], ["Ge", 0.7295, 0.2066, 0.4334], ["Ge", 0.5322, 0.5602, 0.4485], ["Ge", 0.7451, 0.7522, 0.4226], ["Ge", 0.1232, 0.3801, 0.395], ["Ge", 0.3689, 0.1264, 0.4], ["Ge", 0.1253, 0.8604, 0.3971], ["Ge", 0.3762, 0.6303, 0.3989], ["Ge", 0.619, 0.3809, 0.4024], ["Ge", 0.8801, 0.1068, 0.3938], ["Ge", 0.6176, 0.8816, 0.3854], ["Ge", 0.8818, 0.6242, 0.3875], ["Ge", 0.0005, 0.2475, 0.3518], ["Ge", 0.2464, 0.9995, 0.3536], ["Ge", 0.0044, 0.7519, 0.3479], ["Ge", 0.255, 0.5023, 0.3521], ["Ge", 0.4974, 0.2529, 0.3543], ["Ge", 0.7521, 0.0007, 0.3471], ["Ge", 0.4923, 0.7461, 0.3491], ["Ge", 0.7462, 0.4929, 0.3516], ["Ge", 0.125, 0.125, 0.3062], ["Ge", 0.375, 0.375, 0.3062], ["Ge", 0.125, 0.625, 0.3062], ["Ge", 0.375, 0.875, 0.3062], ["Ge", 0.625, 0.125, 0.3062], ["Ge", 0.875, 0.375, 0.3062], ["Ge", 0.625, 0.625, 0.3062], ["Ge", 0.875, 0.875, 0.3062], ["Ge", 0.0, 0.0, 0.2625], ["Ge", 0.25, 0.25, 0.2625], ["Ge", 0.0, 0.5, 0.2625], ["Ge", 0.25, 0.75, 0.2625], ["Ge", 0.5, 0.0, 0.2625], ["Ge", 0.75, 0.25, 0.2625], ["Ge", 0.5, 0.5, 0.2625], ["Ge", 0.75, 0.75, 0.2625], ["Ge", 0.125, 0.375, 0.2187], ["Ge", 0.375, 0.125, 0.2187], ["Ge", 0.125, 0.875, 0.2187], ["Ge", 0.375, 0.625, 0.2187], ["Ge", 0.625, 0.375, 0.2187], ["Ge", 0.875, 0.125, 0.2187], ["Ge", 0.625, 0.875, 0.2187], ["Ge", 0.875, 0.625, 0.2187], ["Ge", 0.0, 0.25, 0.175], ["Ge", 0.25, 0.0, 0.175], ["Ge", 0.0, 0.75, 0.175], ["Ge", 0.25, 0.5, 0.175], ["Ge", 0.5, 0.25, 0.175], ["Ge", 0.75, 0.0, 0.175], ["Ge", 0.5, 0.75, 0.175], ["Ge", 0.75, 0.5, 0.175], ["Ge", 0.125, 0.125, 0.1312], ["Ge", 0.375, 0.375, 0.1312], ["Ge", 0.125, 0.625, 0.1312], ["Ge", 0.375, 0.875, 0.1312], ["Ge", 0.625, 0.125, 0.1312], ["Ge", 0.875, 0.375, 0.1312], ["Ge", 0.625, 0.625, 0.1312], ["Ge", 0.875, 0.875, 0.1312], ["Ge", 0.9945, 0.0029, 0.0874], ["Ge", 0.2517, 0.2535, 0.0875], ["Ge", 0.0013, 0.4944, 0.0874], ["Ge", 0.2464, 0.7521, 0.0901], ["Ge", 0.5047, 0.9953, 0.0885], ["Ge", 0.7514, 0.2578, 0.0847], ["Ge", 0.4976, 0.5021, 0.085], ["Ge", 0.7498, 0.7496, 0.0853], ["Ge", 0.1202, 0.3654, 0.0422], ["Ge", 0.3862, 0.1298, 0.0476], ["Ge", 0.1231, 0.8758, 0.0471], ["Ge", 0.3631, 0.6318, 0.0446], ["Ge", 0.6219, 0.3799, 0.037], ["Ge", 0.8846, 0.1349, 0.0405], ["Ge", 0.618, 0.8704, 0.0395], ["Ge", 0.8817, 0.6232, 0.044], ["Ge", 0.0455, 0.2092, 0.9895], ["Ge", 0.2502, 0.0075, 0.0089], ["Ge", 0.0341, 0.7244, 0.0023], ["Ge", 0.2286, 0.5102, 0.0017], ["Ge", 0.5523, 0.192, 0.0005], ["Ge", 0.721, 0.0369, 0.0056], ["Ge", 0.4387, 0.797, 0.9999], ["Ge", 0.7585, 0.5093, 0.9959], ["N", 0.167, 0.1093, 0.9771], ["Mg", 0.4101, 0.0372, 0.9341], ["B", 0.1227, 0.4472, 0.8031], ["Mg", 0.0951, 0.0388, 0.6579], ["Mg", 0.1181, 0.09, 0.9132], ["O", 0.7661, 0.2894, 0.6895], ["N", 0.6614, 0.6605, 0.4581], ["O", 0.5946, 0.952, 0.5879], ["Mg", 0.8444, 0.168, 0.9134], ["B", 0.2192, 0.5334, 0.7015], ["Mg", 0.426, 0.9671, 0.5766], ["O", 0.8907, 0.9589, 0.7916], ["N", 0.7008, 0.38, 0.7537], ["O", 0.0823, 0.1465, 0.8533], ["Mg", 0.9397, 0.7092, 0.6903], ["N", 0.2739, 0.7793, 0.6536], ["O", 0.9644, 0.2692, 0.5471], ["N", 0.2744, 0.0022, 0.6285], ["Mg", 0.4016, 0.7413, 0.8554], ["Mg", 0.754, 0.0258, 0.5944], ["Mg", 0.8064, 0.2272, 0.7507], ["O", 0.202, 0.5239, 0.6597], ["O", 0.0033, 0.6848, 0.6299], ["O", 0.2744, 0.9421, 0.734], ["Mg", 0.1557, 0.6113, 0.9143], ["N", 0.7266, 0.4506, 0.53], ["Mg", 0.7073, 0.6703, 0.822], ["N", 0.4773, 0.562, 0.5005], ["Mg", 0.0161, 0.2643, 0.8133], ["Mg", 0.2499, 0.1094, 0.7436], ["O", 0.3193, 0.9743, 0.5255], ["Mg", 0.6792, 0.1214, 0.5131], ["O", 0.3369, 0.5825, 0.5855], ["Mg", 0.6146, 0.7111, 0.9268], ["O", 0.3449, 0.0603, 0.8215], ["O", 0.3187, 0.6111, 0.884], ["B", 0.5012, 0.4801, 0.6905], ["Mg", 0.3267, 0.3776, 0.7637], ["Mg", 0.7793, 0.6945, 0.5826], ["N", 0.5793, 0.3786, 0.684], ["O", 0.0627, 0.9303, 0.9128], ["Mg", 0.912, 0.2545, 0.607], ["Mg", 0.1188, 0.3546, 0.5453], ["O", 0.5313, 0.9965, 0.7555], ["Mg", 0.7733, 0.0674, 0.8218], ["O", 0.7341, 0.2816, 0.8897], ["O", 0.9995, 0.3654, 0.6438], ["O", 0.4744, 0.7889, 0.5631], ["N", 0.2708, 0.7889, 0.4963], ["Mg", 0.29, 0.9003, 0.7958], ["O", 0.4693, 0.7169, 0.9545], ["O", 0.8551, 0.2134, 0.8083], ["B", 0.7613, 0.4752, 0.5681], ["O", 0.778, 0.9793, 0.6527], ["Mg", 0.1454, 0.9011, 0.5305], ["Mg", 0.2729, 0.4638, 0.8533], ["B", 0.2743, 0.8893, 0.6397], ["B", 0.0216, 0.8202, 0.9206], ["O", 0.006, 0.956, 0.492], ["O", 0.9065, 0.5493, 0.7141], ["O", 0.1357, 0.1691, 0.6978], ["Mg", 0.8422, 0.8575, 0.5244], ["N", 0.1304, 0.6203, 0.9774], ["O", 0.6613, 0.4833, 0.8346], ["Mg", 0.4815, 0.1268, 0.7921], ["N", 0.4769, 0.5576, 0.6577], ["Mg", 0.1934, 0.6462, 0.6139], ["O", 0.6386, 0.637, 0.7669], ["Mg", 0.9493, 0.1056, 0.5222], ["O", 0.8351, 0.8502, 0.4553], ["Mg", 0.1602, 0.3426, 0.67], ["O", 0.0035, 0.4368, 0.801], ["O", 0.8889, 0.6535, 0.8012], ["O", 0.5012, 0.3484, 0.5861], ["O", 0.7234, 0.6245, 0.9606], ["Mg", 0.4557, 0.2498, 0.6963], ["B", 0.3594, 0.0015, 0.8639], ["O", 0.6806, 0.7982, 0.5433], ["Mg", 0.5145, 0.5287, 0.8584], ["Mg", 0.3247, 0.6109, 0.7778], ["O", 0.7832, 0.0212, 0.954], ["Mg", 0.3178, 0.1717, 0.622], ["O", 0.8805, 0.6823, 0.5287], ["N", 0.0121, 0.2476, 0.9353], ["N", 0.5419, 0.0915, 0.6878], ["Mg", 0.908, 0.3892, 0.6931], ["O", 0.5693, 0.7068, 0.8671], ["Mg", 0.9782, 0.8075, 0.7887], ["Mg", 0.5646, 0.4826, 0.7772], ["Mg", 0.6635, 0.3592, 0.6281], ["Mg", 0.9417, 0.4153, 0.9203], ["O", 0.1109, 0.0665, 0.5487], ["O", 0.1881, 0.227, 0.5845], ["O", 0.0871, 0.5122, 0.5669], ["O", 0.4865, 0.9999, 0.8788], ["N", 0.2977, 0.4387, 0.9588], ["Mg", 0.719, 0.3177, 0.8262], ["B", 0.8602, 0.9178, 0.6756], ["Mg", 0.0188, 0.5836, 0.7607], ["O", 0.4197, 0.1517, 0.5741], ["Mg", 0.6493, 0.8409, 0.6652], ["O", 0.0939, 0.7721, 0.5708], ["O", 0.0428, 0.7415, 0.7368], ["N", 0.113, 0.6212, 0.4671], ["Mg", 0.4278, 0.9549, 0.7051], ["Mg", 0.2503, 0.1919, 0.8489], ["O", 0.3141, 0.8822, 0.8607], ["O", 0.8036, 0.0271, 0.5378], ["O", 0.8154, 0.4047, 0.9621], ["O", 0.4453, 0.4849, 0.7303], ["Mg", 0.7639, 0.9114, 0.757], ["Mg", 0.7055, 0.4451, 0.9047], ["N", 0.0321, 0.7266, 0.8912], ["O", 0.8038, 0.2132, 0.4817], ["O", 0.5313, 0.4708, 0.9147], ["O", 0.1207, 0.8854, 0.8094], ["O", 0.8043, 0.8282, 0.6999], ["Mg", 0.4241, 0.3373, 0.9288], ["N", 0.3605, 0.9237, 0.9794], ["O", 0.3925, 0.7582, 0.7931], ["Mg", 0.8618, 0.3494, 0.5093], ["B", 0.4959, 0.2423, 0.5641], ["B", 0.5958, 0.0581, 0.7258], ["Mg", 0.274, 0.1414, 0.5335], ["Mg", 0.1455, 0.8516, 0.8663], ["B", 0.1029, 0.1379, 0.5826], ["O", 0.4069, 0.485, 0.8108], ["O", 0.7449, 0.2005, 0.6118], ["O", 0.6262, 0.0953, 0.4546], ["Mg", 0.5603, 0.7518, 0.5035], ["Mg", 0.611, 0.1492, 0.8826], ["O", 0.8492, 0.5419, 0.892], ["O", 0.9598, 0.7962, 0.9589], ["O", 0.1919, 0.4358, 0.725], ["Mg", 0.4795, 0.6631, 0.6087], ["O", 0.7311, 0.8358, 0.9167], ["B", 0.5999, 0.8292, 0.5766], ["Mg", 0.7085, 0.136, 0.6685], ["O", 0.6724, 0.8496, 0.8044], ["O", 0.7184, 0.0736, 0.7338], ["Mg", 0.1866, 0.7997, 0.7135], ["B", 0.7562, 0.9563, 0.9169], ["O", 0.6155, 0.1739, 0.8228], ["Mg", 0.7912, 0.5823, 0.4935], ["B", 0.9959, 0.7693, 0.5974], ["Mg", 0.1762, 0.3475, 0.9223], ["O", 0.2602, 0.6354, 0.7213], ["O", 0.1943, 0.3503, 0.8089], ["N", 0.7491, 0.0261, 0.8816], ["Mg", 0.3482, 0.6469, 0.5314], ["N", 0.7912, 0.5032, 0.6065], ["O", 0.2894, 0.0702, 0.8935], ["Mg", 0.6265, 0.8898, 0.8608], ["O", 0.9192, 0.473, 0.4743], ["O", 0.8955, 0.8302, 0.5909], ["O", 0.6329, 0.753, 0.613], ["Mg", 0.9723, 0.5799, 0.8522], ["O", 0.5584, 0.2377, 0.5282], ["N", 0.2224, 0.2745, 0.4961], ["Mg", 0.9767, 0.5106, 0.6133], ["O", 0.9672, 0.2637, 0.7288], ["O", 0.3097, 0.3178, 0.884], ["O", 0.504, 0.1868, 0.9458], ["O", 0.9778, 0.928, 0.6764], ["Mg", 0.3741, 0.4468, 0.6242], ["N", 0.4649, 0.8906, 0.4755], ["O", 0.3798, 0.2193, 0.7515], ["B", 0.6756, 0.3548, 0.7117], ["Mg", 0.4019, 0.5705, 0.9362], ["Mg", 0.5475, 0.7863, 0.7658], ["Mg", 0.8565, 0.6886, 0.9244], ["Mg", 0.0345, 0.0329, 0.8101], ["Mg", 0.7812, 0.5477, 0.756], ["Mg", 0.5523, 0.4195, 0.529], ["B", 0.3547, 0.8873, 0.4972], ["O", 0.0953, 0.146, 0.7684], ["Mg", 0.0425, 0.6321, 0.5272], ["O", 0.0924, 0.4675, 0.8885], ["O", 0.5176, 0.8086, 0.7029], ["O", 0.0215, 0.1194, 0.6126], ["O", 0.3286, 0.3023, 0.6572], ["B", 0.0602, 0.193, 0.7312], ["O", 0.1679, 0.5603, 0.8025], ["Mg", 0.403, 0.6858, 0.6896]]}, "definitions": "The barrier for holes is the channel's valence edge less the insulator's, and that for electrons is the insulator's conduction edge less the channel's. By our own rule, the glass's valence edge passes over one filled level for every 20 anions, which in oxides usually puts it 0.2 to 0.7 eV under the highest, and with nitrogen can put it further. Its conduction edge passes over up to as many empty levels that are spread over fewer than ten atoms.", "notes_on_the_results": {"why_null": "Most of this design's stacks have no gap, so charge can cross their interfaces and pin the line-up. The mean barriers are left null, as are those of each stack with no gap."}, "run_times": ["r²SCAN and HSE06 on the channel's crystal in our DFT code (8 atoms): 44 s on 16 vCPUs (Intel Xeon).", "melt, quench and vibrations of the glass with PET-MAD, 6 runs (140 atoms): 2,367 to 2,577 s each on 4 vCPUs (AMD EPYC).", "r²SCAN relaxation of the glass in our DFT code, 6 runs (140 atoms): 240 to 1,076 s each on 16 vCPUs (Intel Xeon).", "levels of the glass in our DFT code, once with HSE06 and twice with dielectric-dependent PBE0, 6 runs (140 atoms): 317 to 1,332 s each on 16 vCPUs (AMD EPYC, Intel Xeon).", "melt and quench of the insulator on the channel with PET-MAD, 10 runs (272 atoms): 751 to 1,370 s each on 16 vCPUs (AMD EPYC, Intel Xeon).", "r²SCAN relaxation of the stack in our DFT code, 10 runs (272 atoms): 506 to 1,845 s each on 16 vCPUs (AMD EPYC, Intel Xeon)."]}